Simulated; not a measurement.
{"formula": "ZrPdGa5", "space_group": "P4/mmm", "property": "orbital make-up of the electronic states", "method": {"name": "r²SCAN, with Löwdin's projections of the states", "program": "our DFT code", "known_error": "In our tests on 61 crystals, our DFT code and VASP agreed within 0.05 eV on a centre and 1 point on a share nine times in ten, but another choice of orbitals often changes a share by 10 to 60% of itself, and typically moves a centre by 0.1 eV, or by 0.3 for an early metal's d and 0.7 for a metal's p."}, "notes": ["Our DFT code projects the states on free atoms' orbitals, made orthogonal by Löwdin's method, and our own script averages over energy, so counts and shares are approximate.", "A shell's centre is the mean energy of the middle 80% of its filled states, over all its element's atoms, and its marks are the means around their 10% and 90% points. Its count includes its share of the bonds, so a formally empty shell has one too.", "Energies are from the Fermi level, and states are counted down to −12 eV, or −17 for Zr 4d, Ga 4s and Ga 4p. A shell may have gaps between its marks, so its centre is a mean and needn't be a level. Weight in a distant band can pull a mark far out, and the centre too.", "Densities of states are of both spins, and are converged to about 5%, except beside narrow peaks and in dips. Those at the Fermi level are averaged over about 0.1 eV, so beside a steep edge they take in its tail.", "The rest of the states lies in shells that aren't named, such as most elements' outer s, or in no orbital, as between the atoms. Most metals' empty p shells aren't projected on, so their neighbours' counts and shares take in part of that weight."], "values": {"filled_shells": {"Zr 4d": {"electrons_per_atom": 3.3, "centre_eV": -3.0, "lower_mark_eV": -7.0, "upper_mark_eV": -0.6}, "Pd 4d": {"electrons_per_atom": 9.2, "centre_eV": -4.65, "lower_mark_eV": -6.4, "upper_mark_eV": -2.8}, "Ga 4s": {"electrons_per_atom": 1.1, "centre_eV": -7.0, "lower_mark_eV": -10.1, "upper_mark_eV": -2.2}, "Ga 4p": {"electrons_per_atom": 2.0, "centre_eV": -4.19, "lower_mark_eV": -8.8, "upper_mark_eV": -1.1}}, "states_at_the_fermi_level_per_eV_per_atom": 0.35, "mean_states_per_eV_per_atom_in_ranges_from_the_fermi_level": {"−1.5 to 0 eV": 0.29, "−0.3 to 0 eV": 0.29, "0 to 0.3 eV": 0.38, "0 to 1.5 eV": 0.49}, "shares_at_the_fermi_level_percent": {"Ga 4p": 46, "Zr 4d": 26, "Ga 4s": 18, "Pd 4d": 6, "the rest": 4}, "states_at_the_fermi_level_per_eV_per_atom_of_its_element": {"Zr 4d": 0.64, "Pd 4d": 0.16, "Ga 4s": 0.09, "Ga 4p": 0.23}}, "structure": {"cell": {"a": 4.286, "c": 6.585}, "sites": [["Zr", "1a", 0, 0, 0], ["Pd", "1b", 0, 0, 0.5], ["Ga", "1c", 0.5, 0.5, 0], ["Ga", "4i", 0, 0.5, 0.289]], "relaxed_in": "r²SCAN", "starting_structure": "a calculated one from the Alexandria database"}, "ground_state": {"method": "r²SCAN", "program": "our DFT code", "energy_above_hull_meV_per_atom": 47, "magnetic_order": "none"}, "notes_on_the_results": {"notes": ["Within 1.5 eV of the Fermi level the density of states, per eV and atom and averaged over about 0.1 eV, is highest (0.66) at +0.85 eV. Within 1.5 eV of the Fermi level it is lowest (0.24) at −0.85 eV."]}, "run_times": {"this_property": ["Our DFT code, r²SCAN single point with density of states (7 atoms, 384 k-points, 2,250-point k-mesh for the density of states): 33 s on 4 vCPUs (AMD EPYC)."]}}